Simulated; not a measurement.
{"formula": "HfF4·3H2O", "space_group": "P2_1/c", "property": "relaxed structure and formation energy", "method": {"name": "r²SCAN+rVV10", "program": "dft", "known_error": "On molecular and organic crystals with hydrogen in our tests, none with a Hubbard U, it put 14 formation energies 0.1 eV per atom below their measured enthalpies, and made volumes 5% too small, on average. Its competing phases and elements may have used any of our builds. Put on one zero, their energies agreed within 0.13 meV per atom in nine of ten, but about one magnetic run in fifty ended in another state."}, "notes": ["A learned potential took the relaxation's first steps, and DFT finished it. No distortion of lower symmetry was looked for, except any that an order of spins or orbitals brings, so the crystal may be unstable against one.", "The values with spin–orbit coupling rest on a further run, with no atom moved. All the others leave it out.", "The hull is built from a list of measured and predicted phases of these elements, in the same method. Most of those were relaxed by a learned potential and then loosely by DFT, which in a few left the potential's cell as it was.", "In our tests the cohesive energies of 22 transition metals missed by 0.4 eV per atom on average, and a compound carries its elements' errors in proportion.", "The formation energy leaves out zero-point energy, which matters with so much hydrogen.", "A label such as O1 counts that element's sites, in the structure's order.", "The formation energy is relative to hcp Hf, O₂ molecules, H₂ molecules and F₂ molecules.", "Our list of phases has no other structure of this formula, so none was compared.", "The gap in r²SCAN+rVV10 is typically 20 to 30% too narrow, by our tests."], "structure": {"cell": {"a": 6.721, "b": 10.139, "c": 7.65, "beta": 103.99}, "sites": [["Hf", "4e", 0.2409, 0.0422, 0.4631], ["O", "4e", 0.262, 0.6319, 0.4433], ["O", "4e", 0.2479, 0.6289, 0.7912], ["O", "4e", 0.2905, 0.2463, 0.9893], ["H", "4e", 0.1152, 0.6175, 0.3911], ["H", "4e", 0.2328, 0.1959, 0.0751], ["H", "4e", 0.2683, 0.627, 0.6676], ["H", "4e", 0.2706, 0.7188, 0.8428], ["H", "4e", 0.2825, 0.1907, 0.882], ["H", "4e", 0.326, 0.5659, 0.3826], ["F", "4e", 0.0645, 0.607, 0.048], ["F", "4e", 0.1339, 0.1059, 0.2037], ["F", "4e", 0.2721, 0.0875, 0.7271], ["F", "4e", 0.482, 0.5794, 0.1123]], "relaxed_in": "r²SCAN+rVV10", "before_relaxation": {"source": "a calculated one from the Materials Project", "space_group": "P2_1/c", "cell": {"a": 6.713, "b": 10.2, "c": 7.605, "beta": 102.23}, "sites": [["Hf", "4e", 0.2422, 0.0418, 0.4623], ["O", "4e", 0.2472, 0.6335, 0.4386], ["O", "4e", 0.2532, 0.6281, 0.7926], ["O", "4e", 0.2886, 0.2489, 0.9842], ["H", "4e", 0.1011, 0.6198, 0.3887], ["H", "4e", 0.2373, 0.1975, 0.0748], ["H", "4e", 0.2617, 0.6275, 0.6642], ["H", "4e", 0.2657, 0.7183, 0.8428], ["H", "4e", 0.2812, 0.1931, 0.8768], ["H", "4e", 0.3117, 0.567, 0.3776], ["F", "4e", 0.0629, 0.6047, 0.0501], ["F", "4e", 0.1445, 0.1044, 0.2036], ["F", "4e", 0.2646, 0.0883, 0.7247], ["F", "4e", 0.4777, 0.5778, 0.1115]]}}, "values": {"formation_energy_eV_per_atom": -2.17, "energy_above_hull_meV_per_atom": 0, "cohesive_energy_eV_per_atom": 4.51, "band_gap_eV": 6.76, "gap_is_direct": true, "least_direct_gap_eV": 6.76, "density_g_per_cm3": 4.05, "volume_Å3_per_atom": 9.03, "magnetic_order": "none", "formation_energy_with_spin_orbit_eV_per_atom": -2.169, "band_gap_with_spin_orbit_eV": 6.75, "least_direct_gap_with_spin_orbit_eV": 6.75, "dimensions_of_bonding": 1, "is_polar": false, "nearest_neighbours_Å": {"O–H": 0.97, "H–F": 1.57, "Hf–F": 2.03}, "neighbours": {"Hf": "6 F at 2.03 to 2.14 Å and 2 O at 2.17 and 2.18 Å [HfF₆O₂ square antiprism]", "O1": "2 H at 0.97 and 0.98 Å (103° apart)", "O2 and O3": "2 H at 0.98 to 0.99 Å (108 to 111° apart) and 1 Hf at 2.17 to 2.18 Å", "H1, H2 and H5": "1 O at 0.98 to 0.99 Å, facing 1 F at 1.57 to 1.66 Å (O–H···F 173 to 176°)", "H3 and H4": "1 O at 0.99 Å, facing 1 O at 1.71 Å (O–H···O 168 to 170°)", "H6": "1 O at 0.97 Å, facing 1 F at 1.94 Å (O–H···F 144°)", "F1 and F4": "2 Hf at 2.11 to 2.14 Å (111 to 112° apart)", "F2 and F3": "1 H at 1.57 to 1.60 Å (bonded to another atom) and 1 Hf at 2.03 to 2.05 Å"}, "shortest_distances_of_other_pairs_Å": {"Hf–Hf": 3.5}, "lowest_mixture_of_other_formulas": [{"formula": "H2O", "space_group": "R-3", "share_of_atoms": 0.643, "formation_energy_eV_per_atom": -1.067, "structure_is_from": "the Materials Project"}, {"formula": "HfF4", "space_group": "P2_1/c", "share_of_atoms": 0.357, "formation_energy_eV_per_atom": -4.119, "structure_is_by_analogy": true}], "energy_above_that_mixture_meV_per_atom": -13}, "notes_on_the_results": {"notes": ["Through its 2 O and 6 F, Hf shares edges with 2 Hf.", "The strongest bonds, judged by their lengths, form chains and separate H₂O groups, and the shortest contact between those is H–F at 1.57 Å. That joins two of one kind of part, and not parts of different kinds. Between atoms other than H it is O–F at 2.55 Å.", "The HfF₄ in the mixture lies 9 meV per atom below a measured form, which is in space group C2/c (COD 1539700).", "The relaxed crystal is itself among the listed phases, one from the Materials Project, and the Materials Project or the COD lists a sample in its space group.", "No moments survive from a start with parallel spins.", "The band gap is direct, at Γ. The valence bands are as high at a point near k = (0.11, 0, −0.22), to within 0.01 eV. Here k is in the reciprocal axes of the conventional cell."]}, "run_times": {"relaxation_and_ground_state": ["The learned potential PET-MAD, first guess at the structure, which DFT may not use (56 atoms): 13 s on 4 vCPUs (Intel Xeon).", "r²SCAN+rVV10 single point, 2 runs (56 atoms): 6 s (12 k-points) and 10 s (20 k-points, spin-polarised) on 16 vCPUs (AMD EPYC).", "r²SCAN+rVV10 relaxation, 2 runs (56 atoms): 14 s (90 k-points, 2 steps) and 22 s (20 k-points, 9 steps) on 16 vCPUs (AMD EPYC).", "r²SCAN+rVV10 single point with band energies, 2 runs (56 atoms, 20 k-points): 14 s (bands at 15 k-points) and 24 s (bands at 65 k-points) on 16 vCPUs (AMD EPYC).", "r²SCAN+rVV10+SOC single point with band energies (56 atoms, 12 k-points, bands at 15 k-points): 34 s on 16 vCPUs (AMD EPYC).", "Together these used 34 vCPU-minutes."]}}